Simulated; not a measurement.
{"formula": "Ba5Bi3Cl", "space_group": "I4/mcm", "property": "Bader charges", "method": {"name": "r²SCAN+rVV10, with Bader's analysis of the density", "program": "our DFT code", "known_error": "In our tests on over 100 crystals, our DFT code's and VASP's mean charges of an element differed by 0.01 e in the median, and by about 0.3 e at most, in perchlorates, where our DFT code's match a calculation with all the electrons."}, "notes": ["Sites are numbered by element in the order of the structure's list, and are given only where an element's atoms differ by 0.05 e or more.", "A Bader charge is not an oxidation state: in a salt it's usually smaller, and in an alloy it also counts how the atoms share the space.", "Our own script averages the atoms' charges, and gives any maximum of the density on a bond between two like atoms of a non-metal or metalloid to those atoms.", "The values leave out spin–orbit coupling.", "The remaining notes are on the crystal's structure and ground state.", "The ground state's two gaps alone don't show whether spin–orbit coupling has inverted the bands.", "Without spin–orbit coupling, the gap in r²SCAN+rVV10 of a compound of Pb, Bi or Po can be far wider than the real one, as it is in PbTe and Bi₂Te₃.", "With spin–orbit coupling a gap in r²SCAN+rVV10 is usually too narrow, unless the bands are inverted, so it needn't be nearer the real one than the gap without."], "structure": {"cell": {"a": 9.53, "c": 16.803}, "sites": [["Ba", "4c", 0, 0, 0], ["Ba", "16l", 0.167, 0.667, 0.1349], ["Bi", "4a", 0, 0, 0.25], ["Bi", "8h", 0.3557, 0.8557, 0], ["Cl", "4b", 0, 0.5, 0.25]], "relaxed_in": "r²SCAN+rVV10", "starting_structure": "a calculated one from the Alexandria database"}, "values": {"mean_charges_e": {"Ba": 1.28, "Bi": -1.83, "Cl": -0.88}, "charges_of_unlike_sites_e": {"Ba1": 1.2, "Ba2": 1.29, "Bi1": -1.92, "Bi2": -1.79}, "mean_basin_volumes_Å3": {"Ba": 32.4, "Bi": 62.4, "Cl": 32.6}}, "ground_state": {"method": "r²SCAN+rVV10", "program": "our DFT code", "energy_above_hull_meV_per_atom": 116, "magnetic_order": "none"}, "notes_on_the_results": {"notes": ["The remaining notes are on the crystal's structure and ground state.", "The crystal lies 116 meV per atom above another structure of this formula, one from our own calculations in space group P6_3/mcm."]}, "run_times": {"this_property": ["Our DFT code, r²SCAN+rVV10 single point with Bader charges (18 atoms, 75 k-points): 21 s on 16 vCPUs (Intel Xeon)."]}}